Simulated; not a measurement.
{"formula": "In3AsP2", "space_group": "Cc", "property": "point defect", "of": {"defect": "interstitial H"}, "method": {"name": "HSE06 supercell at one k-point, with the atoms held where r²SCAN+rVV10 left them after a search in PBEsol, and corrected for its size", "program": "VASP 6.6.1, with our DFT code for the band gap and the permittivities, and pydefect 0.10.1 for the correction", "known_error": "Hydrogen's levels were 0.09 eV from measured ones on average in eight semiconductors."}, "notes": ["Charges from +3 to −1 were calculated, in a supercell of 48 atoms whose images lie 11.1 Å apart. There, at one mean-value k-point, away from Γ, VASP relaxed 21 defect structures with PBEsol, and then, with r²SCAN+rVV10, the best at each charge that the defect held. A relaxation stops, often at its first step in the second functional, once it is predicted to gain under 4 meV more in the first or 8 meV in the second, and that gain is counted. One that runs out of steps may have up to 50 meV left. The size correction (after Kumagai and Oba) uses a static permittivity of 13.4.", "Only its likeliest places were calculated, so a lower one may have been missed. Only the nearest neighbours are listed, so longer bonds may be left out.", "A shallow level's depth isn't the hybrid's own, since the model takes its mass and permittivity from the study in r²SCAN."], "caution": "The crystal's structure or ground state is in some doubt; see the notes after the results.", "values": {"host_band_gap_eV": 1.07, "stable_charges": [1, 0], "transition_levels": [{"charges": "+1/0", "above_valence_band_eV": 1.07, "below_conduction_band_eV": 0.0, "kind": "shallow donor"}]}, "structure": {"cell": {"a": 7.286, "b": 12.624, "c": 7.284, "beta": 109.45}, "sites": [["In", "4a", 0, 0.083, 0], ["In", "4a", 0.0097, 0.2459, 0.5008], ["In", "4a", 0.0118, 0.4124, 0.0086], ["As", "4a", 0.3821, 0.0842, 0.1275], ["P", "4a", 0.3819, 0.2517, 0.6285], ["P", "4a", 0.3825, 0.417, 0.1282]], "relaxed_in": "r²SCAN+rVV10", "starting_structure": "a calculated one from the Alexandria database"}, "ground_state": {"method": "r²SCAN+rVV10", "program": "our DFT code", "energy_above_hull_meV_per_atom": 2, "magnetic_order": "none"}, "notes_on_the_results": {"notes": ["VASP then ran HSE06 on three of the defect's structures and on the perfect cell, with the atoms held. Those are the states that were stable in r²SCAN or might become so, and the hybrid hasn't tested any other charge. The valence-band top is the perfect cell's highest level, moved by r²SCAN's step from its k-point to the true top, and the gap of 1.1 eV is HSE06's by our DFT code.", "As the Fermi level rises through the gap, the defect's charge goes from +1 to 0. (+1/0) is shallow: no deeper state of its electron was found, and a hydrogen-like model with a calculated band mass of 0.077 free-electron masses binds it by under 0.01 eV. No negative state was found to be stable in the gap (though the crossing (+1/−1) lies only 0.14 eV inside the conduction band).", "Counting from the valence-band top, the study from r²SCAN+rVV10's energies, in the same gap, has (+1/0) shallow, under 0.01 eV from the conduction-band bottom by a hydrogen-like model.", "At a charge of +1, it has 1 P at 1.41 Å.", "The remaining notes are on the crystal's structure and ground state.", "At its size, the gap in r²SCAN+rVV10 is typically 20 to 40% too narrow, by our tests, and can be under half the real one."]}, "run_times": {"this_property": ["Our DFT code, r²SCAN single point, 2 runs (12 atoms): 7 s (36 k-points) and 27 s (5×5×5 k-mesh) on 4 vCPUs.", "Our DFT code, r²SCAN single point with band energies, 2 runs (12 atoms): 12 s (4×4×4 k-mesh, bands at 4 k-points) and 39 s (80 k-points, bands at 129 k-points) on 4 vCPUs.", "Our DFT code, r²SCAN single point with band energies (12 atoms, 80 k-points, bands at 5 k-points): 8 s on 16 vCPUs (Intel Xeon).", "Our DFT code, HSE06 single point (12 atoms, 60 k-points): 3.5 min on 16 vCPUs (Intel Xeon).", "Our DFT code, r²SCAN DFPT Γ-point phonons, permittivity and Born charges with their ground state (12 atoms, 5×5×5 k-mesh, further k-points of its own for the field's response): 2.0 min on 16 vCPUs (AMD EPYC).", "pydefect, finite-size charge corrections, 23 runs: 2 to 3 s each on 4 vCPUs, summing to 53 s.", "Its runs, timed or not, include those on the perfect crystal, and the semilocal search for the defect's structures."]}}